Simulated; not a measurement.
{"formula": "CaTi2O5", "space_group": "Pbam", "property": "surface energy and band edges", "of": {"face": "(1 1 1)", "termination": "Ca, with 2 O at 0.20 Å beneath it as cut"}, "method": {"name": "r²SCAN on a slab, with HSE06 for the band edges that are marked so", "program": "dft", "known_error": "In our tests on ten faces, ionisation energies were on average 0.4 eV off in HSE06 and 0.8 in r²SCAN, and up to 1.1 and 1.7 too low (MgO), and seven faces' affinities 0.3 and 0.4 eV off on average, and up to 0.9 and 1.2; the surface energy is untested."}, "notes": ["The band edges are the crystal's own, and leave out the face's states in the gap.", "The cut breaks 10.8 Ca–O (2.42 to 2.62 Å) and 8.6 Ti–O (1.91 to 2.03 Å) bonds per nm², for the two new faces together.", "The slab is bare and stoichiometric. A learned potential (PET-OMat) chose its cut and starting positions, from which r²SCAN relaxed it, with its middle held. A reconstruction may have been missed.", "The remaining notes are on the crystal's structure and ground state.", "In a wide-gap oxide of Ti, V, Nb, Ta, Mo or W, the gap in r²SCAN is typically 0 to 15% below the measured edge of absorption, by our tests."], "structure": {"cell": {"a": 7.559, "b": 8.531, "c": 5.854}, "sites": [["Ca", "4g", 0.1362, 0.3353, 0], ["Ti", "4e", 0, 0, 0.2407], ["Ti", "4h", 0.1152, 0.6424, 0.5], ["O", "4f", 0, 0.5, 0.2871], ["O", "4g", 0.1566, 0.0564, 0], ["O", "4h", 0.1585, 0.0742, 0.5], ["O", "8i", 0.1046, 0.7946, 0.2606]], "relaxed_in": "r²SCAN", "starting_structure": "a guess, made by putting other elements into another crystal's structure, and relaxing or resizing it with learned potentials", "slab": {"atoms": 160, "thickness_A": 20.3, "surface_cell": {"a": 9.56, "b": 10.35, "gamma": 69.7}}}, "values": {"surface_energy_J_per_m2": 1.08, "ionisation_energy_eV": 6.58, "electron_affinity_eV": 3.48, "ionisation_energy_hse06_eV": 7.31, "electron_affinity_hse06_eV": 3.02, "gap_at_face_eV": 2.75, "filled_surface_states_above_valence_top_eV": 0.35, "tensile_surface_stress_averaged_over_directions_N_per_m": 0.2, "outer_atoms_move_out_from_slab_middle_A": {"Ca": -0.22}}, "ground_state": {"method": "r²SCAN", "program": "dft", "energy_above_hull_meV_per_atom": 0, "magnetic_order": "none"}, "run_times": {"this_property": ["The learned potential PET-OMat, first guess at the structure, which DFT may not use (32 atoms): 13 s on 4 vCPUs (AMD EPYC).", "The learned potential PET-OMat, screening and relaxations of candidate slabs, 3 runs (at most 128 atoms): from 3.8 min (1 face) to 16 min (13 faces) on 16 vCPUs (AMD EPYC), summing to 25 min.", "r²SCAN relaxation in a fixed cell, 6 runs (cell with vacuum): from 32 s (64 atoms, 9 k-points, 8 steps) to 3.2 min (192 atoms, 3 k-points, 11 steps) on 16 vCPUs (AMD EPYC), summing to 8.3 min.", "r²SCAN single point, 10 runs: from 14 s (64 atoms, 6 k-points, cell with vacuum) to 3.4 min (192 atoms, 8 k-points, cell with vacuum) on 16 vCPUs (AMD EPYC), summing to 9.9 min.", "r²SCAN single point, 2 runs (32 atoms, 36 k-points): 23 to 26 s each on 4 vCPUs (AMD EPYC).", "r²SCAN single point with band energies, 3 runs (cell with vacuum): from 80 s (96 atoms, 12 k-points, bands at 29 k-points) to 5.7 min (192 atoms, 8 k-points, bands at 22 k-points) on 16 vCPUs (AMD EPYC), summing to 9.4 min.", "r²SCAN single point with band energies, 2 runs (32 atoms, bands at 1 k-point): 17 s (24 k-points) and 19 s (16 k-points) on 4 vCPUs (AMD EPYC).", "HSE06 single point with band energies (32 atoms, 16 k-points, bands at 4 k-points): 34 s on 16 vCPUs (AMD EPYC).", "HSE06 single point, 3 runs (cell with vacuum): from 78 s (64 atoms, 6 k-points) to 4.3 min (128 atoms, 3 k-points) on 16 vCPUs (AMD EPYC), summing to 9.0 min.", "Together these used 17 vCPU-hours.", "These runs were for 3 cuts of its faces together."]}}